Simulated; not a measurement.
{"formula": "ZrAg2", "space_group": "I4/mmm", "property": "surface energy and work function", "of": {"face": "(1 1 0)", "termination": "ZrAg2, with ZrAg2 at 2.50 Å beneath it as cut"}, "method": {"name": "r²SCAN on a slab", "program": "dft", "known_error": "In our r²SCAN tests on four faces of Fe and Ni, work functions were 0.25 to 1.0 eV too low, and Fe's mean surface energy matched measurement; other magnets' are untested."}, "notes": ["The slab was started in the crystal's magnetic order, and no other was tried at the face.", "The surface stress is rough: in our test on one face of a metal, it went from 0.8 to 1.9 N/m with the mesh and the thickness.", "The moments are sizes, for each element's outermost atoms, however deep those lie. Each is within a sphere whose radius is about 0.4 of its atom's shortest bond, so a change in that bond at the face changes the value by that alone.", "The cut breaks 17.7 Zr–Ag (2.95 Å), 8.8 Ag–Ag (2.87 Å) and 8.8 Zr–Zr (3.54 Å) bonds per nm², for the two new faces together.", "The slab is bare and stoichiometric. A learned potential (PET-OMat) chose its cut and starting positions, from which r²SCAN relaxed it. A reconstruction may have been missed, and no other thickness was tried.", "The remaining notes are on the crystal's structure and ground state.", "A real form can lie above another if it is made at high pressure or temperature. DFT can also misrank two forms, as r²SCAN puts rutile above anatase, and hcp Co above bcc.", "r²SCAN can give a metal moments that are too large, or that the real one lacks, and can choose the wrong order."], "caution": "The crystal's structure or ground state is in some doubt; see the notes after the results.", "structure": {"cell": {"a": 3.537, "c": 9.062}, "sites": [["Zr", "2a", 0, 0, 0], ["Ag", "4e", 0, 0, 0.3276]], "relaxed_in": "r²SCAN", "starting_structure": "a calculated one from the Materials Project", "slab": {"atoms": 30, "thickness_A": 12.5, "surface_cell": {"a": 5.0, "b": 9.06, "gamma": 90.0}}}, "values": {"surface_energy_J_per_m2": 1.35, "work_function_eV": 4.42, "tensile_surface_stress_averaged_over_directions_N_per_m": 1.8, "outer_atoms_move_out_from_slab_middle_A": {"Ag": 0.07, "Zr": -0.11}, "moment_within_spheres_of_topmost_atoms_μB": {"Zr": 0.46}, "their_moment_within_spheres_in_the_crystal_μB": {"Zr": 0.37}}, "ground_state": {"method": "r²SCAN", "program": "dft", "energy_above_hull_meV_per_atom": 37, "magnetic_order": "antiferromagnetic"}, "notes_on_the_results": {"notes": ["The remaining notes are on the crystal's structure and ground state.", "Another structure of this formula, one from Alexandria in space group P6/mmm, lies 17 meV per atom below the crystal."]}, "run_times": {"this_property": ["The learned potential PET-OMat, first guess at the structure, which DFT may not use (6 atoms): 12 s on 4 vCPUs (AMD EPYC).", "The learned potential PET-OMat, screening and relaxations of candidate slabs, 3 runs (at most 96 atoms): from 17 s (1 face) to 3.9 min (12 faces) on 16 vCPUs, summing to 5.0 min.", "r²SCAN relaxation in a fixed cell, 4 runs (spin-polarised, cell with vacuum): from 22 s (12 atoms, 121 k-points, 4 steps) to 7.6 min (48 atoms, 22 k-points, 5 steps) on 16 vCPUs (AMD EPYC), summing to 9.8 min.", "r²SCAN single point, 8 runs (spin-polarised): from 14 s (6 atoms, 2,048 k-points) to 5.2 min (48 atoms, 48 k-points, cell with vacuum) on 16 vCPUs (AMD EPYC), summing to 10 min.", "Together these used 6.8 vCPU-hours.", "These runs were for 4 cuts of its faces together."]}}